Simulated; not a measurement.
{"material": "amorphous Sb₃₃S₆₇", "nominal_atomic_percent": {"S": 67.0, "Sb": 33.0}, "how_its_cells_were_made": "A learned potential (a NEP) cooled 6 melts of about 100 atoms (starting temperature 1200 K) at 0.7 K/ps, under 0.3 GPa, and another, PET-MAD, annealed them. VASP, in r²SCAN+rVV10 without spin, then relaxed each glass's atoms and volume at 0 K. The melts were cooled under a load, which was chosen to bring six trial glasses near their measured densities. So fast a quench leaves more disorder than a real glass has, and the composition may really crystallise or unmix.", "cell": "Number 6 of 6. One cell's values scatter about the glass's.", "atoms_in_the_cell": {"S": 69, "Sb": 34}, "structure": {"method": "A learned potential's quench, last relaxed in r²SCAN+rVV10 by our DFT code.", "cubic_cell_side_angstrom": 14.044, "positions_angstrom": {"S": [[6.47, 3.17, 8.12], [6.41, 6.13, 2.39], [2.14, 0.5, 1.27], [7.33, 11.24, 2.35], [1.72, 3.72, 3.71], [2.73, 4.05, 0.31], [13.39, 11.04, 11.62], [10.32, 3.42, 8.78], [12.48, 12.72, 0.43], [13.17, 2.05, 6.58], [9.96, 3.53, 13.49], [9.53, 10.33, 6.18], [11.71, 2.03, 2.27], [4.71, 3.97, 5.17], [7.22, 6.58, 8.74], [9.07, 7.14, 6.22], [13.5, 5.01, 13.56], [0.84, 9.74, 8.48], [7.51, 0.19, 4.27], [12.86, 7.53, 2.01], [1.72, 6.36, 5.95], [6.71, 11.71, 7.29], [4.48, 12.73, 3.36], [3.86, 3.1, 10.8], [0.17, 0.07, 9.42], [13.98, 10.72, 2.85], [10.32, 12.64, 9.44], [4.86, 13.6, 10.03], [8.1, 1.06, 11.39], [5.52, 4.06, 11.47], [0.13, 4.92, 3.14], [8.58, 8.92, 5.07], [5.46, 13.14, 13.96], [11.75, 1.13, 11.57], [4.5, 9.03, 2.51], [11.45, 9.19, 8.84], [3.89, 5.64, 8.39], [8.07, 5.64, 5.39], [5.4, 1.82, 1.97], [6.65, 7.69, 11.86], [4.93, 10.19, 12.92], [1.68, 9.23, 13.92], [0.92, 2.04, 12.29], [6.4, 8.16, 2.03], [13.95, 3.75, 9.45], [2.54, 10.11, 5.24], [10.37, 10.02, 1.69], [7.56, 11.54, 10.93], [8.45, 3.44, 2.73], [12.93, 11.98, 6.21], [14.02, 7.72, 11.16], [12.8, 8.35, 5.52], [10.42, 9.45, 11.95], [11.09, 4.89, 7.63], [5.13, 7.52, 5.67], [10.74, 13.14, 3.68], [9.85, 2.15, 5.63], [6.14, 5.16, 0.6], [8.71, 0.35, 0.99], [6.45, 1.71, 6.75], [9.56, 6.82, 0.16], [1.47, 13.79, 4.92], [11.08, 5.93, 11.0], [1.88, 0.84, 8.6], [3.33, 7.06, 11.37], [4.76, 9.78, 9.33], [10.62, 0.12, 8.16], [4.57, 0.71, 6.76], [2.44, 12.4, 12.4]], "Sb": [[1.58, 9.85, 11.52], [4.44, 12.02, 8.21], [13.41, 7.75, 8.73], [3.15, 8.06, 7.06], [12.82, 11.23, 8.89], [6.58, 13.62, 2.1], [9.93, 13.57, 11.84], [12.68, 9.99, 0.84], [9.0, 5.36, 12.23], [0.81, 6.22, 1.08], [11.63, 3.74, 5.45], [11.64, 10.42, 4.72], [3.59, 0.82, 4.41], [7.74, 2.9, 0.44], [3.31, 5.66, 4.14], [0.07, 13.3, 12.51], [5.4, 6.23, 10.29], [12.81, 13.92, 2.68], [11.88, 7.47, 12.7], [3.31, 11.17, 0.4], [12.23, 1.81, 9.19], [1.23, 3.03, 7.56], [4.1, 1.21, 13.99], [7.21, 9.97, 9.05], [5.94, 5.37, 6.86], [8.94, 9.24, 13.83], [9.52, 1.3, 3.28], [0.46, 8.42, 3.75], [5.72, 10.62, 4.09], [0.74, 2.57, 0.63], [1.84, 4.32, 11.94], [7.28, 13.63, 9.57], [4.65, 7.82, 13.37], [1.44, 11.91, 6.53]]}}, "density": {"method": "The volume that VASP's r²SCAN+rVV10 gave after the learned potential's quench.", "known_error": "It was about 4% under the measured density in 32 chalcogenide glasses and films.", "g_per_cm3": 3.81}, "thermal_conductivity": {"method": "Calculated by the harmonic theory of Allen and Feldman, in r²SCAN+rVV10 without spin, by our plane-wave PAW DFT code. That relaxed the cell's atoms again at its volume, to 0.003 eV/Å, and found its force constants by perturbation theory, at 300 eV and Γ. They were interpolated to 4×4×4 wavevectors, with the long-ranged forces of the Born charges. A mode's diffusivity sums its couplings to the others by the heat flux, and we gave that sum's delta function a Gaussian's standard deviation of 0.5 meV, which is four spacings of the lower half of the modes. The modes have Bose–Einstein statistics, and the structure is frozen at every temperature. Anharmonicity, the long free paths of sound waves, any electrons' heat and a film's interfaces are left out.", "known_error": "It usually reads low, and it failed its check on changes. For about 35 chalcogenide glasses and films at room temperature, it gave a median of about 0.75 of the measured value, and 0.6 to 1.15 for eight in ten. Most bulk selenides read about 0.7, as did Ge₂Sb₂Te₅, the best-measured film, while one laboratory's films and two Te-rich glasses mostly read high. It followed the changes among bulk Ge–Ga–Se glasses, but among like tellurides it did worse than assuming none. Other temperatures are unchecked, and many such glasses soften or crystallise below 600 K.", "cautions": ["Some of these results are doubtful; see the notes after them."], "at_300_k_w_per_m_k": 0.201, "along_x_y_and_z_at_300_k_w_per_m_k": [0.199, 0.21, 0.193], "by_temperature_w_per_m_k": {"100 K": 0.16, "150 K": 0.181, "200 K": 0.191, "250 K": 0.197, "300 K": 0.201, "400 K": 0.204, "500 K": 0.206, "600 K": 0.207}, "notes_on_the_results": {"cautions": ["In this cell, some interpolated modes away from Γ are imaginary, and are left out."]}}, "run_times": ["r²SCAN+rVV10 relaxation, perturbation theory with a field and Allen–Feldman sums in our DFT code (103 atoms): 678 s on 16 vCPUs (AMD EPYC)."]}